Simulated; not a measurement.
{"formula": "Ba2CuO2F", "space_group": "R-3m", "property": "Seebeck coefficient against doping and temperature", "of": {"carriers": "holes"}, "method": {"name": "Boltzmann equation at a constant relaxation time, on HSE06's bands with spin–orbit coupling, as our own script fitted them to its levels and r²SCAN's", "program": "The DFT code and BoltzTraP2 26.3.1", "known_error": "In our only tests with gaps over 1 eV in r²SCAN, on three oxides and TiCoSb, whose gaps reach 2.2 eV, it fell short of all 14 measured coefficients, typically by a third. Our checks add no k-points between the lines that a note describes, so a value can occasionally be off by several times what they show, above all where many bands cross near an edge, as in a supercell."}, "notes": ["Each mass is that of one parabolic band with as many holes and the same conductivity or Seebeck coefficient.", "While one sign of carrier conducts, the coefficient depends on how the relaxation time changes with energy, and not on its length. The second set of values has scattering in proportion to the density of states, which in doped crystals missed measurements by more, nearly always falling short, and sometimes had the wrong sign.", "Doping only moves the Fermi level in the static crystal's bands, which is crude at 10²¹ per cm³. Phonon drag and polarons are left out, and whether the crystal can be so doped or so heated isn't calculated.", "The remaining notes are on the crystal's structure and ground state.", "r²SCAN binds monovalent Cu in oxides too weakly against divalent Cu and the metal, by about 0.1 eV for each Cu atom in our test against measurement. So it makes Cu₂O unstable against CuO and Cu, though the real one is stable.", "r²SCAN puts Cu's and Ag's filled d levels too high, so such a compound's gap is typically 0.8 to 1.5 eV too narrow, and can close."], "caution": "Some of these results are doubtful; see the notes after them.", "structure": {"cell": {"a": 4.224, "c": 25.057}, "sites": [["Ba", "6c", 0, 0, 0.2329], ["Cu", "3a", 0, 0, 0], ["O", "6c", 0, 0, 0.0714], ["F", "3b", 0, 0, 0.5]], "relaxed_in": "r²SCAN", "starting_structure": "a calculated one, made by putting other elements into a structure from the Materials Project or the Crystallography Open Database and relaxing it with the learned potential PET-OMat"}, "values": {"net_doping_per_cm3": [1e+18, 1e+19, 1e+20, 1e+21], "seebeck_coefficient_microvolt_per_K": {"300 K": [839, 640, 442, 243], "600 K": [882, 683, 485, 285], "900 K": [899, 700, 502, 302]}, "seebeck_coefficient_with_scattering_by_density_of_states_microvolt_per_K": {"300 K": [854, 656, 458, 260], "600 K": [892, 694, 495, 295], "900 K": [918, 720, 522, 322]}, "seebeck_coefficient_by_axis_microvolt_per_K": {"a": {"300 K": [842, 643, 445, 246], "600 K": [883, 685, 486, 287], "900 K": [900, 701, 503, 303]}, "c": {"300 K": [776, 578, 379, 174], "600 K": [816, 618, 419, 219], "900 K": [858, 660, 462, 264]}}, "conductivity_over_relaxation_time_1e18_per_ohm_m_s": {"300 K": [0.0031, 0.031, 0.31, 3.0], "600 K": [0.0028, 0.028, 0.28, 2.7], "900 K": [0.0025, 0.025, 0.25, 2.5]}, "conductivity_over_relaxation_time_by_axis_1e18_per_ohm_m_s": {"a": {"300 K": [0.0045, 0.045, 0.44, 4.4], "600 K": [0.0041, 0.041, 0.41, 4.0], "900 K": [0.0037, 0.037, 0.37, 3.6]}, "c": {"300 K": [0.00042, 0.0042, 0.041, 0.37], "600 K": [0.00022, 0.0022, 0.021, 0.2], "900 K": [0.00015, 0.0015, 0.015, 0.14]}}, "fermi_level_below_the_valence_band_top_eV": {"300 K": [-0.2, -0.14, -0.08, -0.02], "600 K": [-0.44, -0.32, -0.2, -0.08], "900 K": [-0.69, -0.51, -0.33, -0.15]}, "conductivity_mass_in_electron_masses": {"300 K": [9.1, 9.1, 9.1, 9.3], "600 K": [10, 10, 10, 10], "900 K": [11, 11, 11, 11]}, "seebeck_mass_in_electron_masses": {"300 K": [14, 14, 14, 14], "600 K": [10, 10, 10, 9.7], "900 K": [7.7, 7.7, 7.7, 7.4]}, "highest_power_factor_over_relaxation_time_1e10_W_per_m_K2_s": {"300 K": 18, "600 K": 22, "900 K": 23}, "doping_at_that_power_factor_per_cm3": {"300 K": 1e+21, "600 K": 1e+21, "900 K": 1e+21}, "seebeck_coefficient_at_that_power_factor_microvolt_per_K": {"300 K": 243, "600 K": 285, "900 K": 302}, "gap_of_these_bands_eV": 3.82}, "ground_state": {"method": "r²SCAN", "program": "dft", "energy_above_hull_meV_per_atom": 23, "magnetic_order": "none"}, "notes_on_the_results": {"notes": ["The holes are so heavy that they may hop rather than move in bands, which the calculation assumes.", "The bands are r²SCAN's, corrected by a fit to HSE06's own levels at 56 k-points. Near the edges the fit misses a point that is left out of it by about 3 meV, on average.", "The bands have a gap of 3.82 eV, against a gap of 2.52 eV in r²SCAN with spin–orbit coupling.", "Within 0.3 eV of their top, the valence bands have maxima at the zone-boundary point k = (0.5, 0, 0.5) (one valley) and at a point near k = (0.34, 0.31, 0.5) (2 valleys, 0.07 eV lower). Here k is in the reciprocal axes of the conventional cell. Valleys with a barrier of under 15 meV between them count as one. Where two bands cross, the interpolation can make the crossing look like a valley.", "The sums count the calculated bands' states within 1.2 eV of the band edges, with BoltzTraP2's limit on the Fermi function's argument (fd._FD_XMAX) set to 60. For the second set, our script finds the mean squared velocity at each energy in bins of 0.005 meV, on up to eight randomly shifted k-meshes.", "BoltzTraP2 interpolated the bands from 819 k-points that symmetry leaves distinct, and misses further points near the edges by about 1 meV. The crystal's lattice planes lie up to 8.4 Å apart, so each k-point near a band edge was put on a line of 16 across the zone, at right angles to those planes. As a check, the sums were repeated with lines of half as many, and with a Fourier series that is smoother from one line to the next, each time with other random shifts. That changes the given tables of Seebeck coefficients and conductivities by 1% or less, with a coefficient's size taken as at least 86 μV/K and at most 500.", "The values without an axis are for grains of all orientations side by side. It can conduct under 5% as well along c as it does at best, so the coefficient there is of little use.", "The highest power factor is sought among the dopings of 10¹⁷ to 10²¹ per cm³ that give the coefficient the carriers' own sign, and leave the Fermi level within 0.5 eV of the gap. At 300, 600 and 900 K it is still rising at one of those limits."]}, "run_times": {"this_property": ["r²SCAN+SOC single point with band energies, 2 runs (6 atoms, 100 k-points): 9 s (bands at 48 k-points) and 17 s (bands at 120 k-points) on 16 vCPUs (Intel Xeon).", "r²SCAN+SOC single point with band energies, 2 runs (6 atoms, 100 k-points): 7 s (bands at 7 k-points) and 8 s (bands at 8 k-points) on 4 vCPUs (Intel Xeon).", "Gaussian-process model of a hybrid's correction to the bands, 3 runs: 1 s each on 4 vCPUs (Intel Xeon), summing to 3 s.", "HSE06+SOC single point with band energies, 2 runs (6 atoms, 49 k-points, light settings): 42 s (bands at 20 k-points) and 44 s (bands at 28 k-points) on 16 vCPUs (AMD EPYC).", "r²SCAN+SOC single point with band energies, 4 runs (6 atoms, 100 k-points): from 13 s (bands at 170 k-points) to 17 s (bands at 171 k-points) on 16 vCPUs (Intel Xeon), summing to 57 s.", "BoltzTraP2, band interpolation and Boltzmann transport, 3 runs (6 atoms, 5 bands): from 17 s (415 irreducible k-points) to 24 s (819 irreducible k-points) on 4 vCPUs (AMD EPYC), summing to 62 s.", "BoltzTraP2, band interpolation and search for valleys (6 atoms, 5 bands, 143 irreducible k-points): 4 s on 4 vCPUs (AMD EPYC).", "Together these used 51 vCPU-minutes."]}}